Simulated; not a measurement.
{"formula": "Ag3CuSe2", "space_group": "Ibam", "property": "spin–orbit splittings at the band edges", "method": {"name": "r²SCAN with spin–orbit coupling", "program": "dft", "known_error": "In our tests on 11 semiconductors with no atom heavier than tellurium, r²SCAN's split-off energies were typically 5% under the measured ones (in Carrier and Wei, arXiv:cond-mat/0403409), while its gaps are usually too narrow, and its spin splittings have had only one test against measurement (Sakano et al., arXiv:1205.3005)."}, "notes": ["The bands, and so the gap, were made self-consistent with spin–orbit coupling, with no atom moved.", "The crystal has an inversion, which with time reversal keeps every level twofold, so no band's spins are split.", "Coordinates of k are in the reciprocal axes of the conventional cell.", "The remaining notes are on the crystal's structure and ground state.", "r²SCAN puts Cu's and Ag's filled d levels too high, so such a compound's gap is typically 0.6 to 1.1 eV too narrow, and can close."], "values": {"r²SCAN_gap_without_the_coupling_eV": 0.55, "r²SCAN_gap_with_the_coupling_eV": 0.54, "valence_top_at": "zone-boundary point k = (0.5, 0.5, 0)", "conduction_bottom_at": "zone-boundary point k = (0, 1, 0)", "valence_spin_splitting_meV": 0, "valence_spin_splitting_coefficient_α_eV_Å": 0, "conduction_spin_splitting_meV": 0, "conduction_spin_splitting_coefficient_α_eV_Å": 0}, "structure": {"cell": {"a": 4.735, "b": 12.921, "c": 7.988}, "sites": [["Ag", "4a", 0, 0, 0.25], ["Ag", "8g", 0, 0.3359, 0.25], ["Cu", "4d", 0.5, 0, 0], ["Se", "8j", 0.1733, 0.1365, 0]], "relaxed_in": "r²SCAN", "starting_structure": "a calculated one from the Alexandria database"}, "ground_state": {"method": "r²SCAN", "program": "dft", "energy_above_hull_meV_per_atom": 44, "magnetic_order": "none"}, "notes_on_the_results": {"notes": ["Without the coupling, neither edge is a threefold level that lies clear of the other bands, so no split-off energy is given.", "The remaining notes are on the crystal's structure and ground state.", "Another structure of this formula, one built by analogy with a form of Ag₃AuSe₂, in space group I4_132, lies 39 meV per atom below the crystal."]}, "run_times": {"this_property": ["r²SCAN+SOC single point with band energies (12 atoms, 72 k-points, with a search for the band edges over many further k-points): 13 s on 16 vCPUs (AMD EPYC)."]}}